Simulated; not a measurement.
{"formula": "V3CrGa2C2", "space_group": "P3m1", "property": "Bader charges", "method": {"name": "r²SCAN, with Bader's analysis of the density", "program": "our DFT code", "known_error": "In our tests on over 100 crystals, our DFT code's and VASP's mean charges of an element differed by 0.01 e in the median, and by about 0.3 e at most, in perchlorates, where our DFT code's match a calculation with all the electrons."}, "notes": ["Sites are numbered by element in the order of the structure's list, and are given only where an element's atoms differ by 0.05 e or more.", "A Bader charge is not an oxidation state: in a salt it's usually smaller, and in an alloy it also counts how the atoms share the space.", "Our own script averages the atoms' charges, and gives any maximum of the density on a bond between two like atoms of a non-metal or metalloid to those atoms.", "Electrons between the atoms, as in an electride, count as an atom's unless the density has a maximum there.", "The remaining notes are on the crystal's structure and ground state.", "r²SCAN puts the magnetic metals Cr, Fe and Co too low in energy beside many of their compounds, so one that has been made can seem unstable, most of all where that element is among its competing phases.", "r²SCAN can give a metal moments that are too large, or that the real one lacks, and can choose the wrong order."], "caution": "The crystal's structure or ground state is in some doubt; see the notes after the results.", "structure": {"cell": {"a": 2.91, "c": 12.779}, "sites": [["V", "1a", 0, 0, 0], ["V", "1a", 0, 0, 0.3288], ["V", "1b", "1/3", "2/3", 0.5013], ["Cr", "1b", "1/3", "2/3", 0.8296], ["Ga", "1a", 0, 0, 0.6664], ["Ga", "1b", "1/3", "2/3", 0.1642], ["C", "1c", "2/3", "1/3", 0.4152], ["C", "1c", "2/3", "1/3", 0.9133]], "relaxed_in": "r²SCAN", "starting_structure": "a calculated one from the Open Quantum Materials Database"}, "values": {"mean_charges_e": {"V": 1.22, "Cr": 0.98, "Ga": -0.58, "C": -1.73}, "charges_of_unlike_sites_e": {"Ga1": -0.52, "Ga2": -0.64, "C1": -1.79, "C2": -1.67}, "mean_basin_volumes_Å3": {"V": 9.4, "Cr": 9.8, "Ga": 17.5, "C": 10.3}}, "ground_state": {"method": "r²SCAN", "program": "our DFT code", "energy_above_hull_meV_per_atom": 27, "magnetic_order": "antiferromagnetic"}, "notes_on_the_results": {"notes": ["The remaining notes are on the crystal's structure and ground state.", "A non-collinear magnetic order, of which none was calculated, is likely to be lower.", "In its magnetic order, a distortion shifts atoms by up to 0.01 Å, which is averaged out in the structure that is given."]}, "run_times": {"this_property": ["Our DFT code, r²SCAN single point with Bader charges (32 atoms, 400 k-points, spin-polarised): 27 min on 16 vCPUs (AMD EPYC)."]}}